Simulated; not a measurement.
{"conductor": "Rh (fcc)", "boundary": "Σ5 (001) twist boundary", "disorientation_deg": 36.9, "guest": "B", "series": ["The resistance that guests add to the Σ5 (001) twist boundary of Rh (fcc)", "The resistance that B adds to conductors' grain boundaries"], "method": "Landauer transmission at zero bias between two semi-infinite perfect crystals, from plane-wave PAW DFT in our DFT code, in r²SCAN, PBEsol and LAK (the meta-GGA of Lebeda, Aschebrock and Kümmel), all on one structure. The junction's potential comes from a slab of 141 atoms, with about 15 Å or more of each crystal, k-points that span 38 Å or more, a Gaussian smearing of 0.1 eV and no search for lower electronic states. Each crystal's potential comes from a bulk run of its own. The plane waves fade out smoothly around 450 eV in r²SCAN, 360 eV in PBEsol and 570 eV in LAK. The conductance per area, G, is averaged over the electrons' energies at 300 K, with the atoms at rest, and is summed over 666 inequivalent k-points in r²SCAN, which the program refined. With G₁ and G₂ the perfect crystals' ballistic conductances, the specific resistance is 1/G − (1/G₁ + 1/G₂)/2, a formula that takes the arriving electrons' directions to be randomised. 1 fΩ m² is 10⁻¹⁵ Ω m². Those sizes and methods are of the cell with 2.77 guests per nm². The clean boundary has the same cutoffs, in its own repeat.", "structure_found_by": "The clean boundary is flat, ordered and at 0 K. 1,241 trials on interatomic potentials, ranked by the learned potential PET-MAD, proposed its forms. r²SCAN relaxed the best in a periodic bicrystal, whose boundaries are about 15 Å apart, and this is the lowest that ended soundly, or the simplest that ties with it. It was then set between two perfect crystals at r²SCAN's lattice, which were held at the offset of that bicrystal's grains, and r²SCAN relaxed the 23 Å between them again, in a slab with about 7 Å or more of each. At 1.38 guests per nm², a learned potential proposed the guest's sites, r²SCAN relaxed 9 of them, and the lowest sound one was taken. Each denser cell starts from that site in a smaller repeat, with no new search, so it needn't be the lowest form at its coverage, and whether it would form wasn't calculated. Every cell was relaxed as a bicrystal with guests at one of its two boundaries, whose grains could part and slide, and then between perfect crystals as the clean one was. The guests are an ordered array, and not a random one. The dilute guest had no moment over 0.1 μB, so no cell has spin.", "tests": "On 15 ordered grain boundaries in 11 conductors, 25 Å of each crystal in the slab changed the resistance by at most 0.5%. Relaxing a region about 10 Å thicker around each of those boundaries changed its resistance by at most 2%. As a second code, SIESTA with TBtrans repeated 200 of our smaller ordered boundaries in PBEsol, on the same structures and by the same formula. Of those, 95 had a guest, and 183 were drawn at random. It gave no result on 2 more. Our DFT code's whole resistance differed from SIESTA's by a median 1.3%, and by at most 20%. In seven null tests, in which the guest was the host's own atom in a shaken supercell, the resistance came within 1.5% of the clean boundary's, and our margin for a real change is twice that. Without the refined run, what the guests add in the main method moved by a median 0.2% of the clean boundary's resistance, and by at most 3%, in 51 cells of 19 cases. A null test at copper's coherent twin was then 3.6% off, so without that run the margin is 7% at a boundary that reflects under a tenth.", "lab_check": "We found no usable measurement of what a known amount of an impurity adds to a boundary's resistance. On elemental metals' clean boundaries this method missed its lab check, as in earlier studies, since real polycrystals resisted up to several times as much.", "the_dilute_site": {"about": "In r²SCAN, PBEsol and RPBE, on r²SCAN's structures, scaled to each method's lattice, at a fixed length and at 0 K. A negative energy favours the boundary over the guest's lowest site in the bulk. In 20 tests, twice the area moved such an energy by about 0.04 eV on average (3 to 6% of the mean size), and by 0.2 eV at most. The lab check above isn't of these energies.", "sort": "an added atom", "distance_from_the_boundary's_plane_A": 0.41, "segregation_energy_eV": {"r²SCAN": -0.96, "PBEsol": -1.1, "RPBE": -0.84}}, "by_coverage": [{"guests_per_nm2": 1.38, "guests'_spacing_along_their_rows_and_between_those_A": [8.5, 8.5], "doubts": ["Some of these results are doubtful; see the notes after them."], "results": {"r²SCAN": {"specific_resistance_fOhm_m2": 0.397, "conductance_per_fOhm_m2": 1.224, "perfect_crystal's_ballistic_conductance_per_fOhm_m2": 2.38, "percent_of_channels_reflected": 48.6, "percent_that_must_reflect_for_want_of_a_channel_at_the_same_wavevector_of_this_cell": 3.0, "program's_estimate_of_the_k_sum's_error_in_the_conductance_percent": 0.9}, "PBEsol": {"specific_resistance_fOhm_m2": 0.411, "conductance_per_fOhm_m2": 1.199, "perfect_crystal's_ballistic_conductance_per_fOhm_m2": 2.37, "percent_of_channels_reflected": 49.3, "percent_that_must_reflect_for_want_of_a_channel_at_the_same_wavevector_of_this_cell": 3.0, "program's_estimate_of_the_k_sum's_error_in_the_conductance_percent": 1.0}, "LAK": {"specific_resistance_fOhm_m2": 0.38, "conductance_per_fOhm_m2": 1.256, "perfect_crystal's_ballistic_conductance_per_fOhm_m2": 2.4, "percent_of_channels_reflected": 47.7, "percent_that_must_reflect_for_want_of_a_channel_at_the_same_wavevector_of_this_cell": 3.0, "program's_estimate_of_the_k_sum's_error_in_the_conductance_percent": 1.0}}, "clean_boundary's_specific_resistance_fOhm_m2": {"r²SCAN": 0.398, "PBEsol": 0.421, "LAK": 0.375}, "added_resistance_fOhm_m2": {"r²SCAN": -0.001, "PBEsol": -0.01, "LAK": 0.005}, "added_as_percent_of_the_clean": {"r²SCAN": 0, "PBEsol": -2, "LAK": 1}, "agreement": "The change is within our margin of 3% in every method.", "in_r²SCAN": {"guest's_neighbours_within_1.25_times_its_shortest_bonds_A": {"Rh": [2.16, 2.16, 2.19, 2.2, 2.28, 2.29, 2.31, 2.31]}, "widening_over_the_clean_boundary_A": 0.05, "grains'_slide_from_the_start_A": 0.53, "largest_change_in_a_distance_under_3.5_A_from_the_start_A": 0.58, "guest's_Bader_charge_e": 0.08}, "notes_on_the_results": {"doubts": ["From its start at the searched site the grains slid by 0.5 Å, and neighbours' distances changed by up to 0.6 Å. So the boundary has changed its form, and the added resistance includes that.", "In r²SCAN and PBEsol and LAK this cell or the clean one lacks the second, refined self-consistent run, so their difference is less sure."]}}, {"guests_per_nm2": 2.77, "guests'_spacing_along_their_rows_and_between_those_A": [6.0, 6.0], "doubts": ["Some of these results are doubtful; see the notes after them."], "results": {"r²SCAN": {"specific_resistance_fOhm_m2": 0.425, "conductance_per_fOhm_m2": 1.183, "perfect_crystal's_ballistic_conductance_per_fOhm_m2": 2.38, "percent_of_channels_reflected": 50.3, "percent_that_must_reflect_for_want_of_a_channel_at_the_same_wavevector_of_this_cell": 5.0, "program's_estimate_of_the_k_sum's_error_in_the_conductance_percent": 0.8}, "PBEsol": {"specific_resistance_fOhm_m2": 0.435, "conductance_per_fOhm_m2": 1.165, "perfect_crystal's_ballistic_conductance_per_fOhm_m2": 2.36, "percent_of_channels_reflected": 50.7, "percent_that_must_reflect_for_want_of_a_channel_at_the_same_wavevector_of_this_cell": 5.0, "program's_estimate_of_the_k_sum's_error_in_the_conductance_percent": 0.8}, "LAK": {"specific_resistance_fOhm_m2": 0.413, "conductance_per_fOhm_m2": 1.205, "perfect_crystal's_ballistic_conductance_per_fOhm_m2": 2.4, "percent_of_channels_reflected": 49.7, "percent_that_must_reflect_for_want_of_a_channel_at_the_same_wavevector_of_this_cell": 4.0, "program's_estimate_of_the_k_sum's_error_in_the_conductance_percent": 0.8}}, "clean_boundary's_specific_resistance_fOhm_m2": {"r²SCAN": 0.398, "PBEsol": 0.421, "LAK": 0.375}, "added_resistance_fOhm_m2": {"r²SCAN": 0.027, "PBEsol": 0.014, "LAK": 0.038}, "added_as_percent_of_the_clean": {"r²SCAN": 7, "PBEsol": 3, "LAK": 10}, "agreement": "All 3 methods with a value have it raise the resistance, by 3% to 10%.", "in_r²SCAN": {"guest's_neighbours_within_1.25_times_its_shortest_bonds_A": {"Rh": [2.24, 2.24, 2.24, 2.24, 2.24, 2.24, 2.24, 2.24]}, "widening_over_the_clean_boundary_A": 0.1, "grains'_slide_from_the_start_A": 0.83, "largest_change_in_a_distance_under_3.5_A_from_the_start_A": 0.76, "guest's_Bader_charge_e": 0.07}, "notes_on_the_results": {"doubts": ["From its start at the searched site the grains slid by 0.8 Å, and neighbours' distances changed by up to 0.8 Å. So the boundary has changed its form, and the added resistance includes that.", "The methods differ by more than twofold on what the guest adds, so its size is unsettled.", "In r²SCAN and PBEsol and LAK this cell or the clean one lacks the second, refined self-consistent run, so their difference is less sure."]}}], "the_boundary": {"about": "In r²SCAN, for the clean boundary in the periodic bicrystal. A bond joins atoms within 3.24 Å. An atom is disturbed if its neighbours lie, as a root mean square, over a tenth of the shortest bond from their places in either grain.", "lattice_constants_A": [3.801, 3.801, 3.801], "energy_J_m2": 1.203, "excess_volume_A3_per_A2": 0.25, "repeat's_area_A2": 36.1, "the_boundary's_plane_is": "no mirror or glide plane", "disturbed_atoms_per_nm2": 27.7, "net_bonds_missing_per_nm2": 22.2, "shortest_distances_A": {"bicrystal": {"Rh–Rh": 2.46}, "bulk": {"Rh–Rh": 2.69}}}, "structure_at_2.77_guests_per_nm2": {"guest's_place_among_the_atoms_between_counted_from_0": 30, "repeat_in_the_plane_A": [[6.0093, 0.0, 0.0], [0.0, 6.0093, 0.0]], "lower_crystal": {"fills_the_heights_below_A": 2.981, "vectors_A": [[-1.2019, 2.4037, 0.0], [-2.4037, -1.2019, 0.0], [1.8028, -0.6009, 1.9003]], "atoms_A": [["Rh", 4.812, 2.416, 7.732]]}, "atoms_between_A": [["Rh", 1.206, 3.619, 3.93], ["Rh", 4.812, 2.416, 3.93], ["Rh", 2.408, 1.215, 3.93], ["Rh", 0.004, 0.013, 3.93], ["Rh", 3.61, 4.821, 3.93], ["Rh", 3.009, 3.019, 5.828], ["Rh", 0.605, 1.816, 5.824], ["Rh", 4.211, 0.615, 5.824], ["Rh", 1.807, 5.423, 5.824], ["Rh", 5.413, 4.221, 5.824], ["Rh", 0.004, 0.015, 7.725], ["Rh", 3.607, 4.822, 7.729], ["Rh", 4.811, 2.421, 7.729], ["Rh", 2.41, 1.217, 7.729], ["Rh", 1.206, 3.618, 7.729], ["Rh", 4.216, 0.608, 9.633], ["Rh", 3.008, 3.02, 9.631], ["Rh", 1.8, 5.432, 9.633], ["Rh", 0.596, 1.813, 9.633], ["Rh", 5.42, 4.228, 9.633], ["Rh", 4.82, 2.429, 11.527], ["Rh", 2.416, 1.209, 11.526], ["Rh", 3.6, 4.833, 11.527], ["Rh", 1.197, 3.613, 11.526], ["Rh", 0.003, 0.016, 11.54], ["Rh", 3.008, 3.022, 13.33], ["Rh", 0.66, 1.845, 13.45], ["Rh", 4.184, 0.674, 13.451], ["Rh", 1.832, 5.37, 13.45], ["Rh", 5.356, 4.197, 13.451], ["B", 0.006, 0.018, 14.56], ["Rh", 5.36, 1.847, 15.674], ["Rh", 1.836, 0.675, 15.671], ["Rh", 4.188, 5.371, 15.674], ["Rh", 0.663, 4.199, 15.672], ["Rh", 3.012, 3.023, 15.793], ["Rh", 0.007, 0.019, 17.583], ["Rh", 3.603, 1.212, 17.597], ["Rh", 1.2, 2.431, 17.596], ["Rh", 4.823, 3.616, 17.597], ["Rh", 2.419, 4.835, 17.596], ["Rh", 3.011, 3.024, 19.492], ["Rh", 0.599, 4.232, 19.49], ["Rh", 4.219, 5.436, 19.489], ["Rh", 5.423, 1.816, 19.489], ["Rh", 1.804, 0.612, 19.49], ["Rh", 1.209, 2.427, 21.394], ["Rh", 2.413, 4.827, 21.394], ["Rh", 4.813, 3.623, 21.394], ["Rh", 3.609, 1.223, 21.394], ["Rh", 0.006, 0.02, 21.398], ["Rh", 1.809, 0.622, 23.299], ["Rh", 0.607, 4.228, 23.299], ["Rh", 5.415, 1.824, 23.299], ["Rh", 4.213, 5.43, 23.299], ["Rh", 3.011, 3.026, 23.295], ["Rh", 3.612, 1.224, 25.193], ["Rh", 2.409, 4.829, 25.193], ["Rh", 1.208, 2.425, 25.193], ["Rh", 0.006, 0.022, 25.193], ["Rh", 4.813, 3.628, 25.193]], "upper_crystal": {"fills_the_heights_above_A": 26.142, "vectors_A": [[-2.4037, 1.2019, 0.0], [-1.2019, -2.4037, 0.0], [1.8028, 0.6009, 1.9003]], "atoms_A": [["Rh", 0.005, 6.032, 21.391]]}}, "run_times": ["r²SCAN relaxation between two leads, in our DFT code (100 atoms): 15 s on one H200.", "r²SCAN relaxation of a bicrystal and its third vector, in our DFT code, 2 runs (76 to 151 atoms): 19 to 25 s each on one H100.", "r²SCAN relaxation of a bicrystal and its third vector, in our DFT code (150 atoms): 110 s on 32 vCPUs (Intel Xeon).", "r²SCAN relaxation between two leads, in our DFT code, 2 runs (101 to 201 atoms): 19 to 37 s each on one H100.", "r²SCAN transmission in our DFT code, 2 runs (141 to 281 atoms): 131 to 326 s each on one H100.", "PBEsol transmission in our DFT code, 3 runs (140 to 281 atoms): 114 to 243 s each on one H100.", "LAK transmission in our DFT code, 2 runs (141 to 281 atoms): 140 to 344 s each on one H100.", "r²SCAN transmission in our DFT code (140 atoms): 1,880 s on 32 vCPUs (Intel Xeon).", "LAK transmission in our DFT code (140 atoms): 3,527 s on 32 vCPUs (Intel Xeon).", "r²SCAN relaxation of a bicrystal and its third vector, in our DFT code (75 atoms): 55 s on 16 vCPUs (AMD EPYC)."]}